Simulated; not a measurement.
{"formula": "MgF2", "space_group": "Pbcn", "property": "point defect", "of": {"defect": "interstitial Mg"}, "method": {"name": "HSE06 supercell at one k-point, with the atoms held where r²SCAN left them after a search in PBEsol, and corrected for its size", "program": "VASP 6.6.1, with our DFT code for the band gap and the permittivities, and pydefect 0.10.1 for the correction", "known_error": "This sort of defect wasn't checked systematically, but donors' levels deeper than 0.1 eV were 0.3 eV from measured ones on average, and anion vacancies' 0.5 eV."}, "notes": ["Charges from +2 to 0 were calculated, in a supercell of 96 atoms whose images lie 10.7 Å apart. There, at one mean-value k-point, away from Γ, VASP relaxed nine defect structures with PBEsol, and then, with r²SCAN, the best at each charge that the defect held. A relaxation stops, often at its first step in the second functional, once it is predicted to gain under 4 meV more in the first or 8 meV in the second, and that gain is counted. One that runs out of steps may have up to 50 meV left. The size correction (after Kumagai and Oba) uses a static permittivity of 5.3 to 5.5 by axis.", "Only the nearest neighbours are listed, so longer bonds may be left out.", "The remaining notes are on the crystal's structure and ground state.", "The gap of a halide in r²SCAN is typically 25 to 35% too narrow, by our tests."], "caution": "Some of these results are doubtful; see the notes after them.", "structure": {"cell": {"a": 4.582, "b": 5.554, "c": 5.045}, "sites": [["Mg", "4c", 0, 0.1565, 0.25], ["F", "8d", 0.2297, 0.1151, 0.5822]], "relaxed_in": "r²SCAN", "starting_structure": "a calculated one from the Materials Cloud three-dimensional crystals database, as copied in the data set Massive Atomic Diversity"}, "values": {"host_band_gap_eV": 9.66, "stable_charges": [2, 1, 0], "further_charges_may_be_stable": true, "transition_levels": [{"charges": "+2/+1", "above_valence_band_eV": 8.41, "below_conduction_band_eV": 1.25}, {"charges": "+1/0", "above_valence_band_eV": null, "below_conduction_band_eV": null}]}, "ground_state": {"method": "r²SCAN", "program": "our DFT code", "energy_above_hull_meV_per_atom": 7, "magnetic_order": "none"}, "notes_on_the_results": {"notes": ["VASP then ran HSE06 on two of the defect's structures and on the perfect cell, with the atoms held. Those are the states that were stable in r²SCAN or might become so, and the hybrid hasn't tested any other charge. The valence-band top is the perfect cell's highest level, moved by r²SCAN's step from its k-point to the true top, and the gap of 9.7 eV is HSE06's by our DFT code.", "As the Fermi level rises through the gap, the defect's charge goes from +2 to +1, then 0. (+2/+1) lies 8.41 eV above the valence-band top and 1.25 eV below the conduction-band bottom. (+1/0) isn't settled: at a charge of 0, a further electron may well be held like the one before it, but this method can't show by how much. It isn't known whether the defect can turn negative.", "Counting from the valence-band top, the study from r²SCAN's energies, in the same gap, has (+2/+1) at 7.22 eV; (+1/0) not settled. That study's energy at a charge of +1 isn't plain r²SCAN's, whose self-interaction tends to spread a carrier. The trapped electron's energy is taken from its orbital, as calculated in the same structure without that carrier. Not all of that study's levels are settled.", "At a charge of +2, it has 6 F at 1.92 to 1.95 Å. At a charge of +1, with one unpaired electron and 53% of the atoms' spin on two Mg, it has 6 F at 1.95 to 2.18 Å, and one Mg atom has moved 0.8 Å away from it.", "With self-interaction taken out, the study in r²SCAN traps an electron 2.44 eV from the conduction-band bottom, at a charge of +1. Methods can differ by half an eV or more on such a carrier, even on one structure.", "HSE06 often makes so wide a gap too narrow, by a few tenths of an eV or, in the widest, by over 2 eV, so levels may lie further from one edge or both than is given, and one just inside the true gap may be missed.", "The remaining notes are on the crystal's structure and ground state.", "The crystal lies 7 meV per atom above another structure of this formula, one from the Materials Project in space group P4_2/mnm."]}, "run_times": {"this_property": ["Our DFT code, r²SCAN single point (12 atoms, 72 k-points): 3 s on 4 vCPUs (AMD EPYC 9R05).", "Our DFT code, HSE06 single point with band energies (12 atoms, 54 k-points, bands at 1 k-point): 17 s on 16 vCPUs (AMD EPYC).", "Our DFT code, r²SCAN single point with band energies (12 atoms, 192 k-points, bands at 4 k-points): 9 s on 4 vCPUs (AMD EPYC).", "Our DFT code, r²SCAN DFPT Γ-point phonons, permittivity and Born charges with their ground state (12 atoms, 72 k-points, further k-points of its own for the field's response): 13 s on 16 vCPUs (AMD EPYC).", "pydefect, finite-size charge corrections, 18 runs: 2 to 5 s each on 4 vCPUs (AMD EPYC), summing to 56 s.", "Its runs, timed or not, include those on the perfect crystal, and the semilocal search for the defect's structures."]}}